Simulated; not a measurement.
{"formula": "HoPSeS3", "space_group": "P-1", "property": "effective masses", "method": {"name": "r²SCAN+rVV10 without spin–orbit coupling or phonons, as the bare bands' conductivity masses, averaged over each edge's carriers at 300 K", "program": "Our DFT code and BoltzTraP2 26.3.1", "known_error": "We have no test with 4f electrons in the core, and in our tests against HSE06 with spin–orbit coupling, r²SCAN's mean masses were 8% off for the electrons of 12 semiconductors and 13% off for the holes of nine, which were mostly too light."}, "notes": ["A carrier's mass is the harmonic mean over directions.", "The distance to the next band is the least at one k-point, among the states within 0.1 eV of the edge.", "Real 4f levels, which are left out, can lie within the gap, and then take the place of a band edge.", "Coordinates of k are in the reciprocal axes of the conventional cell.", "The remaining notes are on the crystal's structure and ground state.", "Ho is calculated as trivalent, with its 4f electrons held in the core, so their moment and levels are left out. Its PAW file is pslibrary's, regenerated with an added f projector that was set by agreement with VASP.", "The gap in r²SCAN+rVV10 is typically 20 to 30% too narrow, by our tests."], "values": {"electron_mass_mₑ": 0.83, "electron_masses_by_direction_mₑ": {"at 24° from a": 0.52, "at 21° from the normal to the ac plane": 0.77, "at 24° from c": 2.5}, "electron_mass_within_layers_mₑ": 0.66, "electron_density_of_states_mass_mₑ": 1.4, "effective_density_of_conduction_states_at_300_K_per_cm3": 4.4e+19, "conduction_bottom_at": "near k = (0.08, 0.03, 0.3)", "distance_to_the_next_conduction_band_eV": 0.61, "hole_mass_mₑ": 2.7, "hole_masses_by_direction_mₑ": {"at 10° from the normal to the ac plane": 1.7, "at 10° from [101]": 3.3, "at 3° from [10−1]": 4.3}, "hole_mass_within_layers_mₑ": 2.4, "hole_density_of_states_mass_mₑ": 4.2, "effective_density_of_valence_states_at_300_K_per_cm3": 2.2e+20, "valence_top_at": "near k = (0.46, 0, 0.28)", "distance_to_the_next_valence_band_eV": 0.3}, "structure": {"cell": {"a": 6.425, "b": 6.538, "c": 7.001, "alpha": 87.18, "beta": 87.73, "gamma": 82.81}, "sites": [["Ho", "2i", 0.2065, 0.2074, 0.0607], ["P", "2i", 0.3015, 0.7584, 0.7994], ["Se", "2i", 0.4247, 0.2652, 0.3896], ["S", "2i", 0.0878, 0.0153, 0.7438], ["S", "2i", 0.1184, 0.5239, 0.774], ["S", "2i", 0.3848, 0.7744, 0.0803]], "relaxed_in": "r²SCAN+rVV10", "starting_structure": "a calculated one from the Open Quantum Materials Database"}, "ground_state": {"method": "r²SCAN+rVV10", "program": "our DFT code", "energy_above_hull_meV_per_atom": 7, "magnetic_order_without_4f_moments": "none"}, "run_times": {"this_property": ["Our DFT code, r²SCAN+rVV10 single point with band energies, 5 runs (12 atoms, 36 k-points): from 6 s (bands at 265 k-points) to 23 s (bands at 98 k-points) on 16 vCPUs, summing to 68 s.", "Our DFT code, r²SCAN+rVV10 single point with band energies (12 atoms, 36 k-points, bands at 2 k-points): 15 s on 4 vCPUs (Intel Xeon).", "BoltzTraP2, band interpolation and Boltzmann transport (12 atoms, 4 bands, 614 irreducible k-points): 7 s on 4 vCPUs (Intel Xeon).", "Together these used 20 vCPU-minutes."]}}